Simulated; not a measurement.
{"formula": "ScPt", "space_group": "Pm-3m", "property": "relaxed structure and ground state", "method": {"name": "r²SCAN+rVV10", "program": "dft", "spin_orbit_shift_from": {"band gap": "r²SCAN+rVV10+SOC", "formation energy": "r²SCAN+rVV10+SOC"}, "in_general": "The crystal is relaxed with density functional theory in a plane-wave PAW code, using r²SCAN+rVV10, with spin. That is r²SCAN, a meta-GGA functional, with the nonlocal rVV10 term for dispersion forces. DFT starts from a learned potential's guess (PET-MAD or PET-OMat) where that lies near the starting structure, and from the starting structure too where the guess goes far. A few collinear magnetic orders are tried wherever a moment survives, and the relaxation keeps the starting symmetry unless such an order lowers it. All this is at 0 K, for perfectly ordered crystals, without zero-point energy, spin–orbit coupling or a Hubbard U."}, "values": {"volume_Å3_per_atom": 17.52, "density_g_per_cm3": 11.37, "formation_energy_eV_per_atom": -1.287, "cohesive_energy_eV_per_atom": 6.45, "band_gap_eV": 0.0, "formation_energy_with_spin_orbit_eV_per_atom": -1.261, "band_gap_with_spin_orbit_eV": 0.0, "magnetic_order": "none"}, "structure": {"cell": {"a": 3.272}, "sites": [["Sc", "1a", 0, 0, 0], ["Pt", "1b", 0.5, 0.5, 0.5]], "relaxed_in": "r²SCAN+rVV10", "starting_structure": "a measured one from the Crystallography Open Database", "before_relaxation": {"space_group": "Pm-3m", "cell": {"a": 3.268}, "sites": [["Sc", "1a", 0, 0, 0], ["Pt", "1b", 0.5, 0.5, 0.5]]}}, "measured": ["Measured at an unlisted temperature: a = 3.268 Å (Physical Review, Section A 137, 119, 1965; COD 1523662). The relaxed volume is 0.4% larger."], "notes_on_the_results": {"notes": ["Relaxed ScPt: space group Pm-3m, 2 atoms in the primitive cell, 17.52 Å³ per atom, 11.37 g/cm³", "Neighbours: Sc has 8 Pt at 2.83 Å and 6 Sc at 3.27 Å. Pt has 8 Sc at 2.83 Å and 6 Pt at 3.27 Å.", "Formation energy: −1.287 eV per atom, from hcp Sc (space group P6_3/mmc, ferromagnetic in r²SCAN+rVV10, unlike the real metal; the moments lower it by about 40 meV per atom) and fcc Pt (space group Fm-3m).", "Cohesive energy: 6.45 eV per atom, from free atoms. The elements' own are Sc 4.21, Pt 6.12. The calculated values leave out spin–orbit coupling.", "Magnetism: no moments. No lower state came from starting with parallel spins.", "Band gap (r²SCAN+rVV10): none, so it is a metal. The density of states at the Fermi level, averaged over about 0.1 eV, is 0.54 per eV per atom.", "In r²SCAN+rVV10 it is a metal with spin–orbit coupling and without it. The coupling lowers the density of states at the Fermi level by 0.04 per eV per atom, to 0.50.", "In r²SCAN+rVV10 the coupling raises the formation energy by 0.026 eV per atom, to −1.261."]}, "run_times": {"this_calculation": ["r²SCAN+rVV10 single point, 4 runs (2 atoms): from 5 s (256 k-points, spin-polarised) to 5 s (1,458 k-points, spin-polarised, light settings) on 4 vCPUs (Intel Xeon), summing to 20 s.", "r²SCAN+rVV10 relaxation, 2 runs (2 atoms, 5 steps): 8 s (2,916 k-points) and 12 s (6,912 k-points) on 4 vCPUs (Intel Xeon).", "r²SCAN+rVV10 single point with band energies (2 atoms, 1,372 k-points, bands at 204 k-points): 5 s on 4 vCPUs (Intel Xeon).", "r²SCAN+rVV10 single point with density of states (2 atoms, 4,000 k-points): 7 s on 4 vCPUs (Intel Xeon).", "r²SCAN+rVV10+SOC single point with density of states (2 atoms, 4,000 k-points): 10 s on 4 vCPUs (Intel Xeon).", "Together these used 4.1 vCPU-minutes."]}}